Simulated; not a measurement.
{"formula": "V12CrGe3", "space_group": "Pmmm", "property": "magnetic ground state among collinear orders", "method": {"name": "r²SCAN", "program": "dft", "known_error": "On metals of V to Ni other than oxides and halides in our tests, it told rightly whether a magnet has a net moment or is an antiferromagnet in 82 of 96, made strong magnets' net moments 14% too large on average, and gave moments to 13 of 22 that have no magnetic order. Its competing phases and elements may have used any of our builds. Put on one zero, their energies agreed within 0.13 meV per atom in nine of ten, but about one magnetic run in fifty ended in another state."}, "notes": ["The moments are spins alone, and a site's is that within a sphere whose radius is about 0.4 of its atom's shortest bond.", "A label such as V1 counts that element's sites, in the structure's order.", "Moments that are too large can reverse the polarisation's sign, as they do in iron.", "r²SCAN puts the magnetic metals Cr, Fe and Co too low in energy beside many of their compounds, so one that has been made can seem unstable, most of all where that element is among its competing phases.", "In our tests r²SCAN made most magnetic metals' net moments too large, a few by over half. A weak moment can be several times too large, and even a large one may not be real."], "caution": "Some of these results are doubtful; see the notes after them.", "values": {"magnetic_order": "ferrimagnetic", "kind_of_order_is_decided_in_this_method": true, "net_moment_μB_per_formula_unit": 1.06, "magnetisation_T": 0.058, "site_moments_μB": {"V1": 0.21, "V2": 0.07, "V3": 0.2, "V4": -0.03, "V5": 0.24, "Cr": -1.35}, "spin_polarisation_at_fermi_level_percent": -16, "list_of_orders": [{"order": "parallel spins on Cr", "energy_meV_per_magnetic_atom": 0}, {"order": "spins opposed in all of the Cr–Cr pairs at 9.44 Å", "energy_meV_per_magnetic_atom": 12.2}, {"order": "no moments", "energy_meV_per_magnetic_atom": 35}]}, "structure": {"cell": {"a": 4.715, "b": 4.738, "c": 9.443}, "sites": [["V", "2i", 0.2563, 0, 0], ["V", "2j", 0.2505, 0, 0.5], ["V", "2r", 0, 0.5, 0.1193], ["V", "2r", 0, 0.5, 0.372], ["V", "4v", 0.5, 0.2572, 0.246], ["Cr", "1f", 0.5, 0.5, 0], ["Ge", "1h", 0.5, 0.5, 0.5], ["Ge", "2q", 0, 0, 0.2504]], "relaxed_in": "r²SCAN", "starting_structure": "a calculated one from the Alexandria database"}, "ground_state": {"method": "r²SCAN", "program": "dft", "energy_above_hull_meV_per_atom": 5}, "notes_on_the_results": {"notes": ["By their coarse meshes of k-points, the list's energies can be several meV off.", "The polarisation is averaged over about 0.1 eV, and is negative since it favours the minority spin.", "The largest moments, on Cr, are outweighed by an opposed spin that is spread over the other atoms and between them.", "This is the lowest state found from 21 collinear starts. The list's distances and energies, per Cr, are from rougher runs with fewer k-points, on the structure relaxed from parallel spins. With the full k-points, and relaxed only where that promised a gain, the best other state whose large spins aren't parallel lies 11.4 meV per Cr higher."]}}